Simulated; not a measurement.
{"series": "Capture at the (0/-1) level of Li_Zn in crystalline InGaZnO₄, with Ga and Zn ordered in rows, alone and with a neighbouring defect", "what_changes": "the neighbour", "about": "These values are gathered from the members' own records, and the series may have further members that aren't given here. A pair of members is compared in the methods that have both. The methods disagree on it if two put it in opposite orders, each by more than any stated margin, and it's otherwise too close to tell if one is within that margin. Signs are counted likewise. A percentage is null where the mean size is within the margin. Agreement between methods doesn't show that they're right.", "quantities": [{"quantity": "the level above the valence band, in eV", "methods_and_checks": ["DFT, in supercells of 120 to 224 sites, with the screened hybrid HSE06, r²SCAN with 1/ε∞ of exact exchange (DD-r²SCAN), the middle-range hybrid HISS and plain r²SCAN. Each has its own band edges and its own curves, along the line between the two charges' minima. A small v is a vacancy. HSE06's levels passed their lab check, missing 55 measured ones, mostly in Si, Ge and GaN, by 0.13 eV on average (10% of the gap), while HISS's and r²SCAN's failed it. HSE06's differences within a host missed by 0.14 eV, nearly their own mean size, its only three in oxides were about 0.4 eV too shallow, and no gate oxide or silicon nitride was checked."], "members": [{"member": "Li_Zn", "note": "Its own record has further notes.", "HSE06": 0.62, "DD-r²SCAN": 1.29, "HISS": 1.18}, {"member": "Li_Zn–v_Ga", "note": "Its own record has further notes.", "HSE06": 1.66}, {"member": "Li_Zn–v_In", "note": "It lies on site 2 of In's 2 kinds (6 O at a mean 2.19 Å in the crystal). Its own record has further notes.", "HSE06": 1.03, "DD-r²SCAN": 1.71, "HISS": 1.62, "r²SCAN": 0.25}, {"member": "Li_Zn–v_O", "note": "It lies on site 4 of O's 4 kinds (3 In and 1 Zn at a mean 2.12 Å in the crystal). 0 is never the stable charge. It's outside the gap in r²SCAN.", "HSE06": 2.86, "DD-r²SCAN": 3.51, "HISS": 3.53, "r²SCAN": 1.88}, {"member": "Li_Zn–v_Zn", "note": "-1 is never the stable charge.", "HSE06": 1.93, "DD-r²SCAN": 2.51, "HISS": 2.49, "r²SCAN": 0.87}, {"member": "Li_Zn–F_i", "note": "Its own record has further notes. The search for starts, in HSE06 or r²SCAN, met a state well under its own lowest Li_Zn–F_i(0), at this charge or another, in which the host had rearranged further or another defect had formed. That state wasn't taken as a start.", "HSE06": 0.96, "DD-r²SCAN": 1.55, "HISS": 1.39, "r²SCAN": 0.23}, {"member": "Li_Zn–Mg_Zn", "HSE06": 0.61, "DD-r²SCAN": 1.29, "HISS": 1.18}, {"member": "Al_Ga–Li_Zn", "note": "Its own record has further notes.", "HSE06": 0.51, "DD-r²SCAN": 1.14, "HISS": 1.0, "r²SCAN": 0.09}], "agreement": {"margin": 0.03, "all methods": {"on_each_member's_sign": {"agree": 7, "disagree": 0}, "on_each_pair's_order": {"agree": 19, "disagree": 0, "too_close_to_tell": 2}}, "DD-r²SCAN against HSE06": {"on_each_member's_sign": {"agree": 7, "disagree": 0}, "on_each_pair's_order": {"agree": 20, "disagree": 0, "too_close_to_tell": 1}, "mean_difference": 0.64, "mean_absolute_difference_as_percent_of_the_mean_size": 52.6, "mean_absolute_difference_in_changes_between_members_as_percent_of_their_mean_size": 5.1}, "HISS against HSE06": {"on_each_member's_sign": {"agree": 7, "disagree": 0}, "on_each_pair's_order": {"agree": 20, "disagree": 0, "too_close_to_tell": 1}, "mean_difference": 0.553, "mean_absolute_difference_as_percent_of_the_mean_size": 45.4, "mean_absolute_difference_in_changes_between_members_as_percent_of_their_mean_size": 9.2}, "r²SCAN against HSE06": {"on_each_member's_sign": {"agree": 5, "disagree": 0}, "on_each_pair's_order": {"agree": 9, "disagree": 0, "too_close_to_tell": 1}, "mean_difference": -0.794, "mean_absolute_difference_as_percent_of_the_mean_size": 54.5, "mean_absolute_difference_in_changes_between_members_as_percent_of_their_mean_size": 27.0}}}, {"quantity": "the mean of the two charges' relaxation energies, in eV", "methods_and_checks": ["DFT, in supercells of 120 to 224 sites, with the screened hybrid HSE06, r²SCAN with 1/ε∞ of exact exchange (DD-r²SCAN), the middle-range hybrid HISS and plain r²SCAN. Each has its own band edges and its own curves, along the line between the two charges' minima. A small v is a vacancy. These missed their lab check: 20 in HSE06, mostly in GaN, were too large by 0.17 eV on average (53% of their mean), as an offset and not a factor, though changes within a host were good to 28%."], "members": [{"member": "Li_Zn", "note": "Its own record has further notes. HSE06's, DD-r²SCAN's and HISS's rest on an extended curve.", "HSE06": 1.32, "DD-r²SCAN": 1.46, "HISS": 1.57}, {"member": "Li_Zn–v_Ga", "note": "Its own record has further notes.", "HSE06": 1.58}, {"member": "Li_Zn–v_In", "note": "It lies on site 2 of In's 2 kinds (6 O at a mean 2.19 Å in the crystal). Its own record has further notes. HSE06's and r²SCAN's rest on an extended curve.", "HSE06": 1.11, "DD-r²SCAN": 1.23, "HISS": 1.32, "r²SCAN": 0.5}, {"member": "Li_Zn–v_O", "note": "It lies on site 4 of O's 4 kinds (3 In and 1 Zn at a mean 2.12 Å in the crystal). 0 is never the stable charge.", "HSE06": 0.87, "DD-r²SCAN": 0.95, "HISS": 1.04, "r²SCAN": 0.75}, {"member": "Li_Zn–v_Zn", "note": "-1 is never the stable charge. r²SCAN's rests on an extended curve.", "HSE06": 1.57, "DD-r²SCAN": 1.68, "HISS": 1.73, "r²SCAN": 1.22}, {"member": "Li_Zn–F_i", "note": "Its own record has further notes. HSE06's, DD-r²SCAN's and r²SCAN's rest on an extended curve.", "HSE06": 1.27, "HISS": 1.56, "r²SCAN": 0.65}, {"member": "Li_Zn–Mg_Zn", "note": "HSE06's, DD-r²SCAN's and HISS's rest on an extended curve.", "HSE06": 1.32, "DD-r²SCAN": 1.47, "HISS": 1.57}, {"member": "Al_Ga–Li_Zn", "note": "Its own record has further notes. HSE06's, DD-r²SCAN's, HISS's and r²SCAN's rest on an extended curve.", "HSE06": 1.06, "DD-r²SCAN": 1.23, "HISS": 1.36, "r²SCAN": 0.29}]}, {"quantity": "the classical barrier to capturing an electron, in eV, where the level is in the gap and the curves give one under 2.5", "methods_and_checks": ["DFT, in supercells of 120 to 224 sites, with the screened hybrid HSE06, r²SCAN with 1/ε∞ of exact exchange (DD-r²SCAN), the middle-range hybrid HISS and plain r²SCAN. Each has its own band edges and its own curves, along the line between the two charges' minima. A small v is a vacancy. These missed their lab check: half of 16 in HSE06 were 0.12 to 2.3 eV where the measured activation energy is under 0.09, so a high one doesn't show that the real capture is slow."], "members": [{"member": "Li_Zn", "note": "Its own record has further notes."}, {"member": "Li_Zn–v_Ga", "note": "Its own record has further notes."}, {"member": "Li_Zn–v_In", "note": "It lies on site 2 of In's 2 kinds (6 O at a mean 2.19 Å in the crystal). Its own record has further notes. DD-r²SCAN's rests on an extended curve.", "HSE06": 0.12, "DD-r²SCAN": 0.22, "HISS": 0.2, "r²SCAN": 0.29}, {"member": "Li_Zn–v_O", "note": "It lies on site 4 of O's 4 kinds (3 In and 1 Zn at a mean 2.12 Å in the crystal). 0 is never the stable charge.", "DD-r²SCAN": 0.03, "HISS": 0.06}, {"member": "Li_Zn–v_Zn", "note": "-1 is never the stable charge.", "HSE06": 0.05, "DD-r²SCAN": 0.0, "HISS": 0.01, "r²SCAN": 0.06}, {"member": "Li_Zn–F_i", "note": "Its own record has further notes. HSE06's, DD-r²SCAN's and HISS's rest on an extended curve.", "HSE06": 0.05, "HISS": 0.09}, {"member": "Li_Zn–Mg_Zn"}, {"member": "Al_Ga–Li_Zn", "note": "Its own record has further notes. r²SCAN's rests on an extended curve."}]}, {"quantity": "the classical barrier to capturing a hole, in eV, where the level is in the gap and the curves give one under 2.5", "methods_and_checks": ["DFT, in supercells of 120 to 224 sites, with the screened hybrid HSE06, r²SCAN with 1/ε∞ of exact exchange (DD-r²SCAN), the middle-range hybrid HISS and plain r²SCAN. Each has its own band edges and its own curves, along the line between the two charges' minima. A small v is a vacancy. These missed their lab check: half of 16 in HSE06 were 0.12 to 2.3 eV where the measured activation energy is under 0.09, so a high one doesn't show that the real capture is slow."], "members": [{"member": "Li_Zn", "note": "Its own record has further notes. HSE06's, DD-r²SCAN's and HISS's rest on an extended curve.", "DD-r²SCAN": 0.0, "HISS": 0.03}, {"member": "Li_Zn–v_Ga", "note": "Its own record has further notes. HSE06's rests on an extended curve.", "HSE06": 0.04}, {"member": "Li_Zn–v_In", "note": "It lies on site 2 of In's 2 kinds (6 O at a mean 2.19 Å in the crystal). Its own record has further notes. HSE06's, DD-r²SCAN's, HISS's and r²SCAN's rest on an extended curve.", "HSE06": 0.0, "DD-r²SCAN": 0.08, "HISS": 0.03, "r²SCAN": 0.02}, {"member": "Li_Zn–v_O", "note": "It lies on site 4 of O's 4 kinds (3 In and 1 Zn at a mean 2.12 Å in the crystal). 0 is never the stable charge."}, {"member": "Li_Zn–v_Zn", "note": "-1 is never the stable charge. HSE06's, DD-r²SCAN's, HISS's and r²SCAN's rest on an extended curve.", "HSE06": 0.05, "r²SCAN": 0.0}, {"member": "Li_Zn–F_i", "note": "Its own record has further notes. HSE06's, DD-r²SCAN's, HISS's and r²SCAN's rest on an extended curve.", "HSE06": 0.01, "DD-r²SCAN": 0.02, "HISS": 0.0, "r²SCAN": 0.08}, {"member": "Li_Zn–Mg_Zn", "note": "HSE06's, DD-r²SCAN's and HISS's rest on an extended curve.", "DD-r²SCAN": 0.01, "HISS": 0.03}, {"member": "Al_Ga–Li_Zn", "note": "Its own record has further notes. HSE06's, DD-r²SCAN's, HISS's and r²SCAN's rest on an extended curve.", "HSE06": 0.05, "DD-r²SCAN": 0.0, "HISS": 0.02, "r²SCAN": 0.03}]}]}